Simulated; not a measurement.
{"formula": "Ba(ClO3)2·H2O", "space_group": "C2/c", "property": "Seebeck coefficient against doping and temperature", "of": {"carriers": "electrons"}, "method": {"name": "Boltzmann equation at a constant relaxation time, on r²SCAN's bands with spin–orbit coupling", "program": "The DFT code and BoltzTraP2 26.3.1", "known_error": "In our only tests with gaps over 1 eV in r²SCAN, on three oxides and TiCoSb, whose gaps reach 2.2 eV, it fell short of all 14 measured coefficients, typically by a third."}, "notes": ["BoltzTraP2 interpolated the bands from 208 k-points that symmetry leaves distinct, and misses further points near the edges by about 1 meV.", "Each mass is that of one parabolic band with as many electrons and the same conductivity or Seebeck coefficient.", "The values without an axis are for grains of all orientations side by side. In so low a symmetry the axes are the conductivity's principal ones, which are found anew at each doping and temperature.", "While one sign of carrier conducts, the coefficient depends on how the relaxation time changes with energy, and not on its length. The second set of values has scattering in proportion to the density of states, which in doped crystals missed measurements by more, nearly always falling short, and sometimes had the wrong sign.", "Doping only moves the Fermi level in the static crystal's bands, which is crude at 10²¹ per cm³. Phonon drag and polarons are left out, and whether the crystal can be so doped or so heated isn't calculated.", "The remaining notes are on the crystal's structure and ground state.", "The gap in r²SCAN is typically 20 to 30% too narrow, by our tests."], "caution": "Some of these results are doubtful; see the notes after them.", "values": {"net_doping_per_cm3": [1e+18, 1e+19, 1e+20, 1e+21], "seebeck_coefficient_microvolt_per_K": {"300 K": [-708, -510, -312, -122], "600 K": [-771, -572, -374, -178], "900 K": [-802, -604, -406, -208]}, "seebeck_coefficient_with_scattering_by_density_of_states_microvolt_per_K": {"300 K": [-674, -476, -282, -107], "600 K": [-749, -551, -353, -160], "900 K": [-785, -586, -388, -191]}, "seebeck_coefficient_by_axis_microvolt_per_K": {"best conducting": {"300 K": [-701, -502, -304, -110], "600 K": [-756, -557, -359, -161], "900 K": [-792, -594, -395, -203]}, "second": {"300 K": [-720, -522, -325, -140], "600 K": [-792, -593, -395, -198], "900 K": [-814, -616, -417, -211]}, "third": {"300 K": [-722, -524, -328, -144], "600 K": [-791, -592, -394, -196], "900 K": [-818, -620, -422, -222]}}, "conductivity_over_relaxation_time_1e18_per_ohm_m_s": {"300 K": [0.011, 0.11, 1.1, 9.9], "600 K": [0.0092, 0.092, 0.92, 8.6], "900 K": [0.0079, 0.079, 0.79, 7.4]}, "conductivity_over_relaxation_time_by_axis_1e18_per_ohm_m_s": {"best conducting": {"300 K": [0.021, 0.21, 2.0, 18], "600 K": [0.016, 0.16, 1.6, 14], "900 K": [0.013, 0.13, 1.3, 12]}, "second": {"300 K": [0.011, 0.11, 1.1, 10], "600 K": [0.01, 0.1, 1.0, 10], "900 K": [0.0097, 0.097, 0.96, 9.3]}, "third": {"300 K": [0.0014, 0.014, 0.14, 1.4], "600 K": [0.0014, 0.014, 0.14, 1.4], "900 K": [0.0013, 0.013, 0.13, 1.3]}}, "fermi_level_above_the_conduction_band_bottom_eV": {"300 K": [-0.15, -0.09, -0.03, 0.05], "600 K": [-0.36, -0.24, -0.12, 0.02], "900 K": [-0.58, -0.4, -0.22, -0.02]}, "conductivity_mass_in_electron_masses": {"300 K": [2.6, 2.6, 2.6, 2.8], "600 K": [3.1, 3.1, 3.1, 3.3], "900 K": [3.6, 3.6, 3.6, 3.8]}, "seebeck_mass_in_electron_masses": {"300 K": [5.3, 5.3, 5.2, 4.6], "600 K": [4.3, 4.3, 4.3, 4.0], "900 K": [3.6, 3.6, 3.6, 3.4]}, "highest_power_factor_over_relaxation_time_1e10_W_per_m_K2_s": {"300 K": 16, "600 K": 27, "900 K": 32}, "doping_at_that_power_factor_per_cm3": {"300 K": 5e+20, "600 K": 1e+21, "900 K": 1e+21}, "seebeck_coefficient_at_that_power_factor_microvolt_per_K": {"300 K": -171, "600 K": -178, "900 K": -208}, "gap_of_these_bands_eV": 5.81}, "structure": {"cell": {"a": 12.572, "b": 7.858, "c": 8.922, "beta": 131.6}, "sites": [["Ba", "4e", 0, 0.1441, 0.25], ["H", "8f", 0.0419, 0.2715, 0.8651], ["Cl", "8f", 0.1953, 0.4755, 0.6928], ["O", "4e", 0, 0.8008, 0.25], ["O", "8f", 0.1153, 0.3605, 0.1191], ["O", "8f", 0.1523, 0.0174, 0.6364], ["O", "8f", 0.191, 0.4106, 0.5306]], "relaxed_in": "r²SCAN", "starting_structure": "a measured one from the Crystallography Open Database"}, "ground_state": {"method": "r²SCAN", "program": "dft", "energy_above_hull_meV_per_atom": 97, "magnetic_order": "none"}, "notes_on_the_results": {"notes": ["The bands have a gap of 5.81 eV, against a gap of 5.81 eV without spin–orbit coupling.", "Within 0.3 eV of their bottom, the conduction bands have minima at the zone-boundary point k = (0.5, 0.5, 0) (2 valleys) and at a point near k = (0.63, 0, 0.12) (2 valleys, 0.28 eV higher). Here k is in the reciprocal axes of the conventional cell. Valleys with a barrier of under 15 meV between them count as one.", "The highest power factor is sought among the dopings of 10¹⁷ to 10²¹ per cm³ that give the coefficient the carriers' own sign, and leave the Fermi level within 0.5 eV of the gap. At 600 and 900 K it is still rising at one of those limits."]}, "run_times": {"this_property": ["r²SCAN+SOC single point with band energies, 3 runs (24 atoms, 3×3×3 k-mesh): from 16 s (bands at 5 k-points) to 83 s (bands at 200 k-points) on 16 vCPUs, summing to 2.3 min.", "BoltzTraP2, band interpolation and Boltzmann transport (24 atoms, 20 bands, 208 irreducible k-points): 5 s on 4 vCPUs (AMD EPYC).", "BoltzTraP2, band interpolation and search for valleys (24 atoms, 20 bands, 208 irreducible k-points): 2 s on 4 vCPUs (AMD EPYC).", "Together these used 37 vCPU-minutes."]}}